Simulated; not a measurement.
{"formula": "MnSb4O12", "space_group": "P1", "property": "refractive index and optical absorption", "method": {"name": "r²SCAN+U by independent particles, moved to HSE06's gap, without excitons, local fields, phonons or spin–orbit coupling", "program": "dft", "known_error": "We have no test on magnets, and in our tests on 54 other crystals with direct gaps over 1.2 eV, it missed the refractive index measured below the gap by 3% on average."}, "notes": ["In a magnet one shift for all transitions is crude, and those within an ion's own shell, which colour many such crystals, are missing. If p, d or f levels of Sb form a band edge, spin–orbit coupling mixes them, which can brighten a weak or forbidden transition, though not one that parity forbids, and can shrink the spread between polarisations.", "The onsets share the error of HSE06's gap. In our tests on 44 magnetic insulators of 3d metals, HSE06 missed the measured gap, mostly an edge of absorption, by 0.7 eV on average, and was usually too wide.", "The remaining notes are on the crystal's structure and ground state.", "In our tests on oxides, the gap in r²SCAN with a U missed measured ones by 0.5 eV on average, and was about as often too wide as too narrow.", "r²SCAN+U can choose the wrong magnetic order, or give one to a crystal that really has none."], "structure": {"cell": {"a": 4.995, "b": 5.426, "c": 7.442, "alpha": 95.66, "beta": 90.75, "gamma": 90.9}, "sites": [["Mn", "1a", -0.0003, 0.0006, 0.0001], ["Sb", "1a", 0.0006, 0.3882, 0.3203], ["Sb", "1a", 0.4939, 0.8562, 0.7846], ["Sb", "1a", 0.5072, 0.8647, 0.3096], ["Sb", "1a", 0.9879, 0.3901, 0.789], ["O", "1a", 0.1522, 0.379, 0.562], ["O", "1a", 0.1692, 0.7032, 0.8907], ["O", "1a", 0.1744, 0.05, 0.2238], ["O", "1a", 0.285, 0.1589, 0.8849], ["O", "1a", 0.3128, 0.5575, 0.2323], ["O", "1a", 0.3544, 0.8856, 0.5512], ["O", "1a", 0.6519, 0.5333, 0.7379], ["O", "1a", 0.661, 0.8595, 0.0447], ["O", "1a", 0.6871, 0.185, 0.3682], ["O", "1a", 0.8226, 0.6941, 0.3755], ["O", "1a", 0.8353, 0.0385, 0.7666], ["O", "1a", 0.8841, 0.3243, 0.047]], "relaxed_in": "r²SCAN+U (U = 1.7 eV on Mn)", "starting_structure": "a calculated one from the Materials Project"}, "values": {"refractive_index_at_long_wavelengths": 2.09, "electronic_permittivity": 4.38, "refractive_index_at_589_nm": 2.17, "refractive_index_at_589_nm_by_polarisation": {"at 29° from b": 2.15, "at 13° from c": 2.18, "at 32° from a": 2.19}, "birefringence_at_long_wavelengths": 0.036, "birefringence_at_589_nm": 0.042, "abbe_number": 17, "onset_of_direct_absorption_at_1_per_μm_eV": 3.18, "onset_above_band_gap_eV": 0.2, "onset_of_direct_absorption_at_10_per_μm_eV": 3.96, "direct_absorption_at_589_nm_per_μm": 0, "efficiency_of_an_ideal_solar_cell_0.5_μm_thick_by_direct_absorption_percent": 3.0}, "ground_state": {"method": "r²SCAN+U", "program": "dft", "energy_above_hull_meV_per_atom": 50, "magnetic_order": "antiferromagnetic"}, "notes_on_the_results": {"notes": ["Every transition is moved up by 1.11 eV, which makes the least direct gap 3.06 eV, as in HSE06. The band gap in HSE06 is 2.99 eV, and without phonons nothing is absorbed between the two. The calculated cell, of 34 atoms, is nearly 4 copies of a smaller one, whose bands it folds together, so the least direct gap here may be an indirect gap of that smaller cell.", "The transition across r²SCAN+U's least direct gap is forbidden or nearly so: its Kane energy 2|p|²/m is under 0.01 eV. No transition at that point up to 3.0 eV higher has a mean Kane energy of 1 eV.", "Some polarisation reaches 1 per μm at 3.12 eV, and at 3.26 eV all of them do, a spread of 0.14 eV. The first polarisation lies at 53° from c and the last at 36° from c, 84° apart.", "Up to 10 eV, the mean ε₂, smoothed by 0.1 eV, has a peak of 4.0 at 6.0 eV.", "Sunlight (AM1.5G) offers 1.9 mA/cm² above the band gap of 2.99 eV, of which a film 500 nm thick on a mirror, with no reflection at its front, absorbs 1.2 by direct transitions. With only the radiative loss of a perfect absorber with that gap, a film's efficiency would be 3.0%."]}, "run_times": {"this_property": ["HSE06 single point with band energies (34 atoms, 3×3×3 k-mesh, bands at 9 k-points, spin-polarised): 4.0 min on 16 vCPUs (AMD EPYC).", "r²SCAN+U single point with independent-particle optics (34 atoms, 100 k-points, 249 bands, k·p interpolation between the k-points, spin-polarised): 4.7 min on 16 vCPUs (AMD EPYC).", "r²SCAN+U single point with independent-particle optics (34 atoms, 100 k-points, 1 k-point for the optics, 57 empty bands, spin-polarised): 2.0 min on 16 vCPUs (AMD EPYC).", "Together these used 2.9 vCPU-hours."]}}